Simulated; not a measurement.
{"formula": "Sn3TeSe8", "space_group": "R-3m", "property": "point defect", "of": {"defect": "Te vacancy"}, "method": {"name": "HSE06 supercell at one k-point, with the atoms held where r²SCAN+rVV10 left them after a search in PBEsol, and corrected for its size", "program": "VASP 6.6.1, with our DFT code for the band gap and the permittivities, our DFT code for the step to the valence-band top, and pydefect 0.10.1 for the correction", "known_error": "This sort of defect wasn't checked systematically, but donors' levels deeper than 0.1 eV were 0.3 eV from measured ones on average, and anion vacancies' 0.5 eV; those tests had no host whose gap r²SCAN closes. Any check of this hybrid's levels against measurement, here or in the notes, used r²SCAN's step from the supercell's highest filled level to the valence-band top. None was repeated with the hybrid's own step, which is used here. That step is calculated in our DFT code, and is taken to be the same in VASP."}, "caution": "Some of these results are doubtful; see the notes after them.", "structure": {"cell": {"a": 7.705, "c": 18.905}, "sites": [["Sn", "9d", 0.5, 0, 0.5], ["Te", "3b", 0, 0, 0.5], ["Se", "6c", 0, 0, 0.2492], ["Se", "18h", 0.1618, 0.8382, 0.0815]], "relaxed_in": "r²SCAN+rVV10", "starting_structure": "a calculated one from the Alexandria database"}, "values": {"host_band_gap_eV": 0.3, "stable_charges": [2, 0], "further_charges_may_be_stable": true, "transition_levels": [{"charges": "+2/0", "above_valence_band_eV": 0.25, "below_conduction_band_eV": 0.06}]}, "ground_state": {"method": "r²SCAN+rVV10", "program": "our DFT code", "energy_above_hull_meV_per_atom": 14, "magnetic_order": "none"}, "notes_on_the_results": {"notes": ["Charges from +2 to −4 were calculated, in a supercell of 48 atoms whose images lie 10.9 Å apart. There, at one mean-value k-point, away from Γ, VASP relaxed 49 defect structures with PBEsol, and then, with r²SCAN+rVV10, the best at each charge that the defect held. A relaxation stops, often at its first step in the second functional, once it is predicted to gain under 4 meV more in the first or 8 meV in the second, and that gain is counted. One that runs out of steps may have up to 50 meV left. The size correction (after Kumagai and Oba) uses a static permittivity of 7 to 35 by axis, from our DFT code's perturbation theory with r²SCAN. That functional gives this crystal next to no gap, so the permittivity is a rough one, from a coarse k-mesh that avoids the points of high symmetry.", "VASP then ran HSE06 on three of the defect's structures and on the perfect cell, with the atoms held. Those are the states that were stable in r²SCAN or might become so, and the hybrid hasn't tested any other charge. The valence-band top is the perfect cell's highest level, moved by HSE06's own step from its k-point to the true top, and the gap of 0.3 eV is HSE06's by our DFT code. Spin–orbit coupling is left out, and may narrow that gap by up to a few tenths of an eV. The step from the perfect cell's highest filled level to the valence-band top is 0.28 eV, by two HSE06 runs in our DFT code on r²SCAN+rVV10's structures: the perfect supercell at its one k-point, and the crystal's own cell on a k-mesh. Having only one k-point shifts that level, usually downwards through the exact exchange, and counting the step from it cancels that error.", "A hybrid can put a charge's structures and spins in another order than r²SCAN+rVV10 does, and tends to favour bonds between anions. So any other one that r²SCAN+rVV10 had relaxed was to be repeated too, if by r²SCAN+rVV10's differences of energy it would come within 0.2 eV of being stable in HSE06, within 0.5 eV at a charge that HSE06 hadn't yet run, or within 0.8 eV where it has more such bonds than r²SCAN+rVV10's choice. That added one run, at a charge of 0, but that changes none of the stable states.", "As the Fermi level rises through the gap, the defect's charge goes from +2 to 0. (+2/0) lies 0.25 eV above the valence-band top and 0.06 eV below the conduction-band bottom. It takes more than one electron at once, but a charge between may be stable, so a negative U isn't shown. No negative state was found to be stable in the gap.", "At a charge of 0, one Se atom nearby moves 2.5 Å, into the empty site, and then has 4 Se at 2.55 to 2.77 Å. At a charge of +2, one Se atom nearby moves 2.9 Å, into the empty site, and then has 5 Se at 2.40 to 2.79 Å.", "At a charge of −2 or above, the vacancy's holes can bond the anions around it in many ways. So further starting structures brought those anions together, or moved one towards the empty site. The most promising new structures, if any, were also relaxed in r²SCAN+rVV10, and count where it finds them clearly lower. A still lower one isn't ruled out. That near the valence-band top, and at so high a charge, (+2/0) may not lie in the gap at all, given the error of the correction for the cell's size.", "At a charge of 0 and +2 it has in effect become Se on Te's site beside a vacancy of Se. No barrier to that change was calculated, so a plain vacancy may persist, with other levels. Only the nearest neighbours are listed, so longer bonds may be left out.", "Separate calculations, on this crystal or similar ones, suggest that, at a charge of +2, 0, −1, −2, −3 or −4, the vacancy may have a lower structure than this search found. So the values that this is estimated to change most aren't given, and others may be off by some tenths of an eV. The other values and notes are for the structures that were found, which may persist behind a barrier that wasn't calculated.", "The remaining notes are on the crystal's structure and ground state.", "The crystal's relaxation began in space group C2/m with 12 atoms in the primitive cell, and ended within 0.03 Å of the higher symmetry of space group R-3m.", "The ground state's bands, in r²SCAN+rVV10, touch or overlap only slightly, and that functional can close a real gap."]}, "run_times": {"this_property": ["Our DFT code, r²SCAN single point, 2 runs (12 atoms): 13 s (3×3×3 k-mesh) and 33 s (5×5×5 k-mesh) on 4 vCPUs (Intel Xeon).", "Our DFT code, r²SCAN single point (12 atoms, 300 k-points): 24 s on 16 vCPUs (Intel Xeon).", "Our DFT code, r²SCAN single point with band energies, 3 runs (12 atoms, 5×5×5 k-mesh): from 11 s (bands at 30 k-points) to 26 s (bands at 240 k-points) on 16 vCPUs (Intel Xeon), summing to 50 s.", "Our DFT code, r²SCAN single point with band energies (12 atoms, 4×4×4 k-mesh, bands at 4 k-points): 20 s on 4 vCPUs (Intel Xeon).", "Our DFT code, HSE06 single point with band energies (12 atoms, 48 k-points, bands at 2 k-points): 3.5 min on 16 vCPUs (Intel Xeon).", "Our DFT code, r²SCAN DFPT permittivity and Born charges with their ground state (12 atoms, 3×3×3 k-mesh): 4.4 min on 16 vCPUs (Intel Xeon).", "Our DFT code, r²SCAN DFPT Γ-point phonons with their ground state (12 atoms, 3×3×3 k-mesh): 14 min on 16 vCPUs (Intel Xeon).", "pydefect, finite-size charge corrections, 44 runs: 2 to 4 s each on 4 vCPUs, summing to 2.1 min.", "Our DFT code, HSE06 single point of the perfect supercell for the step to the valence-band top (48 atoms, 1 k-point): 42 s on 16 vCPUs (Intel Xeon).", "Our DFT code, HSE06 single point with band edges for the step to the valence-band top (12 atoms, 80 k-points): 95 s on 16 vCPUs (Intel Xeon).", "Its runs, timed or not, include those on the perfect crystal, and the semilocal search for the defect's structures."]}}